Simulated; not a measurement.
{"material": "amorphous Ge₀.₇B₀.₃O₁.₁₃N₀.₄₈ on 4H-SiC", "family": "amorphous insulators on GaN and silicon carbide", "design": {"channel": "4H-SiC", "host": "Ge", "guest": "B", "share": 0.3, "nitrogen": 0.3}, "what": "one cell of amorphous Ge₀.₇B₀.₃O₁.₁₃N₀.₄₈", "formula": "B14Ge33N22O54", "method": "Quenched from the melt with the learned potential PET-MAD, which also gave the vibrations, and relaxed with its cell in r²SCAN (our DFT code). The gap with vibrations is from one snapshot, so its difference from the gap at rest is noisy. A gap is at Γ. It passes over one filled level for every 20 anions, and up to as many empty ones that are spread over fewer than ten atoms. The optical permittivity is from r²SCAN in VASP.", "check_against_measurements": {"summary": "Barriers for holes were compared with 18 photoemission values from three groups, mostly of simple oxides on GaN. A change of insulator within one group's values was 0.63 eV off, against 1.03 eV for predicting no change, but among the metal oxides alone it was hardly better than predicting no change. Barriers for electrons failed the same check (1.6 eV off, no better than no change), and oxynitrides, the interface's own dipole and the other properties are unchecked.", "properties": {"barrier for holes": {"bar": "missed, with an error in a change of 0.63 eV, where 0.5 was allowed and predicting no change gives 1.03", "least_change_taken_as_resolved": "0.65 eV"}}, "failed": {"barrier for electrons": "an error in a change of 1.63 eV, against a bar of 0.50 and 1.60 for predicting no change"}}, "known_limit": "Against 12 measured cases on GaN and SiC, ten of this method's conduction edges were within about 0.8 eV, as often high as low. MgO's was about 3 eV too low, and that of an oxide of Al and Ti 1.5 eV too high. So a change in the barrier for electrons between insulators was no better than predicting none.", "caveats": ["By our own rule, a cell is partly crystallised if its cations' strongest Bragg peak is over half a perfect crystal's. Glassy ones have 0.15 to 0.4 of it, and some lie between.", "The hybrid's gaps of these glasses can miss those of real films by about 2 eV either way. Silica's is 9.9 eV against a measured 8.9 (Afanas'ev and Stesmans, 2000), and MgO's barriers on GaN are 2.3 eV for holes and 0.1 for electrons, against a measured 1.2 and 2.8 (Supardan and colleagues, 2019)."], "quench_ps": 15.0, "partly_crystallised": false, "density_g_cm3": 3.433, "optical_permittivity_zz": 2.768, "gap_ev": {"r2scan": 3.322, "hse06": 4.423, "dielectric_dependent_pbe0": 6.271, "dielectric_dependent_pbe0_with_vibrations": 6.258}, "cations": {"B": {"anions_around": 3.0, "median_bond_angstrom": 1.376}, "Ge": {"anions_around": 4.0, "median_bond_angstrom": 1.778}}, "largest_force_left_ev_angstrom": 0.048, "structure_from_learned_potential": {"lattice_angstrom": [[12.112, 0.0, 0.0], [0.0, 12.112, 0.0], [0.0, 0.0, 12.112]], "sites_fractional": [["Ge", 0.3532, 0.6011, 0.5157], ["O", 0.3923, 0.1124, 0.7848], ["O", 0.3207, 0.7403, 0.526], ["N", 0.5367, 0.3585, 0.4888], ["Ge", 0.2644, 0.2921, 0.1712], ["B", 0.8521, 0.1302, 0.0846], ["O", 0.9903, 0.4306, 0.0674], ["Ge", 0.0242, 0.356, 0.7125], ["Ge", 0.7209, 0.5078, 0.2092], ["Ge", 0.4963, 0.6459, 0.2016], ["Ge", 0.3062, 0.9294, 0.1324], ["O", 0.6077, 0.1088, 0.5015], ["O", 0.7219, 0.4299, 0.7731], ["O", 0.1476, 0.96, 0.7745], ["O", 0.9074, 0.4389, 0.7176], ["Ge", 0.6625, 0.2664, 0.1691], ["Ge", 0.8848, 0.664, 0.655], ["N", 0.7854, 0.5593, 0.6232], ["B", 0.8997, 0.9193, 0.1288], ["Ge", 0.5058, 0.4347, 0.6161], ["N", 0.9052, 0.0219, 0.061], ["Ge", 0.0752, 0.542, 0.0275], ["O", 0.6192, 0.9951, 0.288], ["N", 0.0081, 0.267, 0.5967], ["N", 0.9439, 0.8829, 0.8628], ["O", 0.7057, 0.4901, 0.354], ["O", 0.3457, 0.8684, 0.7182], ["O", 0.3124, 0.3191, 0.8446], ["O", 0.5907, 0.4625, 0.9133], ["N", 0.5737, 0.7482, 0.2793], ["O", 0.3548, 0.2253, 0.077], ["N", 0.3738, 0.5097, 0.6369], ["O", 0.2214, 0.8274, 0.1875], ["Ge", 0.1906, 0.3654, 0.9008], ["O", 0.1572, 0.8417, 0.9754], ["O", 0.7002, 0.8352, 0.8297], ["O", 0.1758, 0.1954, 0.4937], ["N", 0.2569, 0.4934, 0.4557], ["O", 0.789, 0.3172, 0.485], ["B", 0.7976, 0.0772, 0.7314], ["Ge", 0.4333, 0.982, 0.7374], ["N", 0.5358, 0.9468, 0.8393], ["N", 0.366, 0.5802, 0.2533], ["Ge", 0.5585, 0.7289, 0.4332], ["Ge", 0.5194, 0.891, 0.2974], ["Ge", 0.8276, 0.7863, 0.874], ["O", 0.4945, 0.8626, 0.439], ["B", 0.6143, 0.4229, 0.811], ["B", 0.1311, 0.067, 0.8065], ["Ge", 0.3065, 0.4578, 0.3161], ["O", 0.855, 0.1039, 0.8253], ["O", 0.2166, 0.0434, 0.1311], ["O", 0.2214, 0.0372, 0.3262], ["N", 0.9704, 0.8181, 0.1318], ["O", 0.5374, 0.3721, 0.7439], ["B", 0.4653, 0.2162, 0.0573], ["O", 0.1294, 0.8088, 0.6003], ["O", 0.4117, 0.952, 0.2275], ["Ge", 0.0908, 0.8474, 0.8493], ["B", 0.6486, 0.9298, 0.7998], ["O", 0.7586, 0.3763, 0.1592], ["N", 0.7455, 0.1385, 0.1364], ["O", 0.4144, 0.701, 0.0899], ["O", 0.1756, 0.5063, 0.927], ["B", 0.0648, 0.2058, 0.5073], ["B", 0.4989, 0.0822, 0.5207], ["O", 0.3784, 0.4818, 0.0348], ["Ge", 0.9385, 0.0231, 0.9144], ["Ge", 0.5222, 0.4484, 0.0417], ["N", 0.1622, 0.6333, 0.1073], ["O", 0.2133, 0.4279, 0.1999], ["O", 0.1608, 0.293, 0.0309], ["O", 0.9024, 0.2217, 0.0395], ["Ge", 0.6702, 0.3597, 0.4127], ["O", 0.0669, 0.0887, 0.8974], ["Ge", 0.2666, 0.8536, 0.5969], ["O", 0.0229, 0.6476, 0.6207], ["Ge", 0.7006, 0.0257, 0.5757], ["B", 0.7486, 0.8026, 0.5413], ["N", 0.3616, 0.3187, 0.2989], ["Ge", 0.2707, 0.0931, 0.4496], ["Ge", 0.1162, 0.779, 0.101], ["O", 0.5099, 0.1212, 0.0153], ["O", 0.6149, 0.9312, 0.0646], ["Ge", 0.8798, 0.2172, 0.5352], ["O", 0.4771, 0.6102, 0.4417], ["B", 0.0907, 0.7262, 0.6652], ["B", 0.1993, 0.0934, 0.2307], ["O", 0.373, 0.9269, 0.0046], ["B", 0.6825, 0.6041, 0.5861], ["N", 0.7008, 0.0073, 0.7264], ["Ge", 0.3039, 0.2151, 0.7436], ["O", 0.7809, 0.7497, 0.0061], ["O", 0.8447, 0.7926, 0.5991], ["N", 0.5905, 0.5427, 0.1414], ["O", 0.2597, 0.9851, 0.543], ["Ge", 0.5055, 0.9801, 0.9822], ["O", 0.3288, 0.2854, 0.6196], ["O", 0.1121, 0.7252, 0.7772], ["Ge", 0.0115, 0.3037, 0.0007], ["O", 0.8271, 0.6071, 0.1937], ["O", 0.7184, 0.904, 0.5003], ["O", 0.8084, 0.9116, 0.1946], ["N", 0.5449, 0.3034, 0.0803], ["Ge", 0.8805, 0.6978, 0.0958], ["N", 0.6117, 0.2624, 0.3115], ["O", 0.4836, 0.0082, 0.605], ["N", 0.6758, 0.7092, 0.5246], ["B", 0.8004, 0.471, 0.7054], ["O", 0.1748, 0.1514, 0.7454], ["O", 0.5897, 0.5524, 0.6162], ["Ge", 0.6943, 0.9993, 0.1662], ["O", 0.8685, 0.6727, 0.7988], ["O", 0.1504, 0.4272, 0.6845], ["O", 0.1685, 0.2015, 0.2322], ["Ge", 0.3106, 0.5944, 0.1123], ["O", 0.9824, 0.1629, 0.4396], ["Ge", 0.2621, 0.4162, 0.5926], ["Ge", 0.4721, 0.2625, 0.3815], ["N", 0.052, 0.3221, 0.8559], ["O", 0.9712, 0.6379, 0.9973], ["N", 0.8182, 0.1114, 0.6164], ["N", 0.4174, 0.1346, 0.4502]]}, "structure_after_r2scan": {"lattice_angstrom": [[12.198, 0.21, 0.274], [0.21, 12.124, 0.235], [0.274, 0.235, 12.183]], "sites_fractional": [["Ge", 0.362, 0.6041, 0.5204], ["O", 0.39, 0.1078, 0.7774], ["O", 0.346, 0.7433, 0.5459], ["N", 0.543, 0.3527, 0.4985], ["Ge", 0.2848, 0.2976, 0.2001], ["B", 0.8501, 0.1299, 0.0829], ["O", 0.993, 0.434, 0.0717], ["Ge", 0.0234, 0.3548, 0.7158], ["Ge", 0.7211, 0.5063, 0.2059], ["Ge", 0.498, 0.6519, 0.1946], ["Ge", 0.2968, 0.9364, 0.1329], ["O", 0.6062, 0.106, 0.5061], ["O", 0.7237, 0.4175, 0.766], ["O", 0.1349, 0.9572, 0.7574], ["O", 0.9106, 0.4467, 0.7176], ["Ge", 0.6637, 0.2667, 0.1738], ["Ge", 0.882, 0.6633, 0.6547], ["N", 0.784, 0.5629, 0.6265], ["B", 0.8928, 0.9158, 0.1222], ["Ge", 0.5098, 0.4314, 0.6219], ["N", 0.8999, 0.0204, 0.0546], ["Ge", 0.0838, 0.5395, 0.0275], ["O", 0.6016, 0.0012, 0.2747], ["N", 0.0042, 0.2653, 0.6048], ["N", 0.9351, 0.8804, 0.8587], ["O", 0.7028, 0.4888, 0.351], ["O", 0.3402, 0.8664, 0.7313], ["O", 0.3068, 0.3079, 0.8397], ["O", 0.6003, 0.4608, 0.9138], ["N", 0.5727, 0.7493, 0.2701], ["O", 0.3603, 0.2313, 0.0934], ["N", 0.3764, 0.5061, 0.6392], ["O", 0.2114, 0.8294, 0.1715], ["Ge", 0.1868, 0.3553, 0.9031], ["O", 0.1507, 0.8413, 0.9597], ["O", 0.6938, 0.8307, 0.8388], ["O", 0.179, 0.1985, 0.5034], ["N", 0.2631, 0.5065, 0.4616], ["O", 0.7946, 0.3203, 0.4828], ["B", 0.7908, 0.0711, 0.7288], ["Ge", 0.4305, 0.975, 0.7386], ["N", 0.5318, 0.9474, 0.8402], ["N", 0.3671, 0.5901, 0.2492], ["Ge", 0.5618, 0.727, 0.4253], ["Ge", 0.5128, 0.8907, 0.2897], ["Ge", 0.8243, 0.782, 0.873], ["O", 0.4958, 0.8612, 0.4321], ["B", 0.6179, 0.4187, 0.8123], ["B", 0.1219, 0.0631, 0.7925], ["Ge", 0.3126, 0.471, 0.3226], ["O", 0.8382, 0.1006, 0.8232], ["O", 0.209, 0.0528, 0.1476], ["O", 0.225, 0.0376, 0.3411], ["N", 0.9657, 0.8153, 0.1256], ["O", 0.5375, 0.374, 0.7536], ["B", 0.4697, 0.2226, 0.0622], ["O", 0.1414, 0.802, 0.5898], ["O", 0.3981, 0.9438, 0.2275], ["Ge", 0.0813, 0.8446, 0.8388], ["B", 0.6449, 0.9249, 0.8013], ["O", 0.7588, 0.3744, 0.1582], ["N", 0.7421, 0.1378, 0.1344], ["O", 0.4183, 0.7077, 0.0826], ["O", 0.182, 0.497, 0.9259], ["B", 0.0678, 0.2082, 0.5159], ["B", 0.5, 0.0727, 0.5238], ["O", 0.3872, 0.4891, 0.0355], ["Ge", 0.9275, 0.0203, 0.9071], ["Ge", 0.5291, 0.4519, 0.0435], ["N", 0.1681, 0.6333, 0.0976], ["O", 0.2247, 0.4325, 0.2107], ["O", 0.1536, 0.2835, 0.0321], ["O", 0.9034, 0.2235, 0.0495], ["Ge", 0.6737, 0.358, 0.4149], ["O", 0.0531, 0.0847, 0.8812], ["Ge", 0.2721, 0.8523, 0.6076], ["O", 0.0198, 0.6564, 0.6113], ["Ge", 0.7033, 0.0219, 0.5741], ["B", 0.7437, 0.8013, 0.5357], ["N", 0.3725, 0.3297, 0.3165], ["Ge", 0.2742, 0.0942, 0.4585], ["Ge", 0.1129, 0.7779, 0.0884], ["O", 0.5105, 0.1328, 0.007], ["O", 0.6123, 0.9386, 0.0564], ["Ge", 0.8821, 0.2184, 0.5401], ["O", 0.4806, 0.6101, 0.4343], ["B", 0.0888, 0.7268, 0.6561], ["B", 0.2035, 0.0995, 0.2475], ["O", 0.3667, 0.948, 0.0051], ["B", 0.6833, 0.6032, 0.5817], ["N", 0.7006, 0.9983, 0.7235], ["Ge", 0.299, 0.2107, 0.738], ["O", 0.7816, 0.7426, 0.0076], ["O", 0.8332, 0.7911, 0.5988], ["N", 0.5932, 0.5443, 0.1389], ["O", 0.2661, 0.9863, 0.5554], ["Ge", 0.5015, 0.9914, 0.9793], ["O", 0.3312, 0.2862, 0.6159], ["O", 0.1031, 0.7236, 0.7682], ["Ge", 0.0098, 0.3059, 0.0065], ["O", 0.8287, 0.6008, 0.1922], ["O", 0.7159, 0.905, 0.494], ["O", 0.7981, 0.9062, 0.1864], ["N", 0.5473, 0.3057, 0.088], ["Ge", 0.8831, 0.6948, 0.0944], ["N", 0.617, 0.2636, 0.3189], ["O", 0.4863, 0.9912, 0.6044], ["N", 0.6759, 0.7082, 0.5165], ["B", 0.8017, 0.4705, 0.7049], ["O", 0.1725, 0.1489, 0.737], ["O", 0.5919, 0.5473, 0.6068], ["Ge", 0.6876, 0.0003, 0.1573], ["O", 0.868, 0.6698, 0.7981], ["O", 0.1477, 0.4241, 0.6796], ["O", 0.184, 0.2105, 0.2544], ["Ge", 0.3167, 0.6016, 0.1085], ["O", 0.9916, 0.1683, 0.4474], ["Ge", 0.2661, 0.4201, 0.5944], ["Ge", 0.4795, 0.2625, 0.3962], ["N", 0.049, 0.3249, 0.859], ["O", 0.9823, 0.6419, 0.9964], ["N", 0.8158, 0.1076, 0.6137], ["N", 0.4202, 0.1312, 0.4562]]}, "run_times": ["r²SCAN and HSE06 on the channel's crystal in our DFT code (8 atoms): 8 s on 16 vCPUs (Intel Xeon).", "melt, quench and vibrations of the glass with PET-MAD, 6 runs (123 atoms): 2,557 to 3,940 s each on 4 vCPUs (AMD EPYC).", "r²SCAN relaxation of the glass in our DFT code, 6 runs (123 atoms): 211 to 598 s each on 16 vCPUs (Intel Xeon).", "levels of the glass in our DFT code, once with HSE06 and twice with dielectric-dependent PBE0, 6 runs (123 atoms): 546 to 910 s each on 16 vCPUs (Intel Xeon).", "melt and quench of the insulator on the channel with PET-MAD, 10 runs (301 atoms): 1,029 to 2,739 s each on 16 vCPUs (AMD EPYC, Intel Xeon).", "r²SCAN relaxation of the stack in our DFT code, 10 runs (397 atoms): 210 to 754 s each on 16 vCPUs (Intel Xeon)."]}